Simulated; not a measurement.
{"material": "amorphous Co₈₂Hf₁₈", "nominal_atomic_percent": {"Co": 82.0, "Hf": 18.0}, "how_its_cells_were_made": "The learned potential PET-OMat-S 1.0 cooled 4 melts of about 100 atoms (starting temperature 1900 K) at 15 K/ps, with its pressure corrected to DFT's, to 45% of their starting temperature, and then to 300 K in a few ps. VASP, in r²SCAN at one k-point, with collinear spin from a ferromagnetic start, then relaxed each glass's atoms and volume at 0 K. So fast a quench leaves more disorder than a real glass has, and the composition may really crystallise or unmix.", "cell": "Number 3 of 4. One cell's values scatter about the glass's.", "atoms_in_the_cell": {"Co": 82, "Hf": 18}, "structure": {"method": "A learned potential's quench, relaxed in r²SCAN by VASP.", "cubic_cell_side_angstrom": 10.8, "positions_angstrom": {"Co": [[8.35, 0.71, 10.39], [0.86, 4.41, 5.79], [1.63, 3.55, 1.49], [7.26, 8.32, 3.88], [2.76, 9.17, 4.72], [5.88, 3.45, 2.12], [1.04, 1.06, 8.31], [2.55, 10.54, 6.54], [5.0, 2.56, 4.42], [3.58, 6.93, 2.42], [8.49, 5.85, 10.4], [3.58, 9.85, 2.69], [3.34, 3.03, 2.87], [9.82, 8.2, 3.4], [10.65, 1.91, 1.78], [6.18, 9.95, 2.48], [7.88, 0.23, 6.33], [4.55, 10.58, 0.66], [7.11, 1.37, 3.67], [3.67, 0.82, 8.54], [4.72, 1.16, 2.59], [8.94, 9.9, 4.67], [9.46, 1.38, 4.07], [2.02, 7.13, 9.14], [2.42, 5.39, 7.44], [2.33, 1.09, 1.69], [5.54, 10.67, 7.48], [5.42, 2.5, 8.38], [0.1, 6.37, 4.47], [9.55, 0.22, 8.3], [0.49, 8.69, 5.34], [4.06, 1.69, 6.42], [9.36, 9.21, 6.96], [9.44, 5.12, 6.14], [9.06, 4.25, 8.65], [9.05, 7.48, 5.55], [6.02, 0.71, 9.74], [0.38, 6.82, 6.78], [4.53, 4.87, 3.8], [1.85, 5.08, 3.2], [2.53, 0.15, 10.26], [6.95, 9.72, 0.24], [0.05, 5.7, 8.69], [0.64, 3.51, 8.16], [1.62, 1.98, 6.25], [4.04, 6.77, 10.58], [5.61, 6.64, 5.18], [0.01, 0.16, 6.05], [5.28, 8.17, 1.25], [6.45, 2.01, 6.16], [8.01, 4.84, 1.81], [2.89, 3.61, 5.14], [1.46, 7.77, 3.05], [8.39, 6.17, 3.79], [4.89, 8.23, 3.78], [7.29, 6.0, 6.36], [1.41, 2.31, 10.3], [3.95, 4.87, 1.37], [4.52, 8.73, 6.29], [10.64, 7.11, 10.43], [6.09, 6.16, 2.78], [3.0, 0.99, 4.37], [10.35, 6.24, 2.07], [1.13, 2.31, 3.9], [7.67, 1.64, 8.24], [4.74, 4.56, 9.45], [9.9, 2.22, 9.44], [1.66, 6.26, 1.06], [8.43, 2.54, 2.01], [6.75, 5.36, 8.73], [6.64, 7.53, 9.96], [2.97, 3.02, 8.05], [2.33, 8.05, 6.89], [6.57, 1.22, 1.21], [5.15, 9.26, 9.66], [7.43, 9.76, 8.53], [3.26, 9.28, 8.6], [6.09, 5.61, 0.42], [6.95, 8.65, 6.31], [7.43, 3.79, 7.15], [9.12, 9.07, 10.13], [10.68, 8.61, 1.33]], "Hf": [[7.23, 3.27, 10.4], [10.26, 4.2, 0.32], [4.77, 7.0, 8.04], [7.21, 3.98, 4.45], [10.12, 4.04, 3.52], [2.93, 6.47, 5.12], [2.44, 8.72, 0.57], [5.39, 10.62, 4.87], [8.69, 10.54, 2.12], [0.62, 9.12, 8.45], [8.62, 7.18, 8.21], [0.81, 10.47, 3.28], [9.66, 2.48, 6.45], [0.13, 0.1, 0.08], [4.9, 4.34, 6.59], [4.16, 2.38, 0.19], [2.29, 4.74, 9.94], [8.03, 7.57, 1.43]]}}, "density": {"method": "The volume that VASP's r²SCAN gave after the learned potential's quench.", "known_error": "Against 31 measured amorphous metals it was 3% high on average, and its root-mean-square error in a change was 9%.", "g_per_cm3": 10.6}}